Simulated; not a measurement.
{"formula": "Sr3Al11", "space_group": "Immm", "property": "Bader charges", "method": {"name": "r²SCAN, with Bader's analysis of the density", "program": "our DFT code", "known_error": "In our tests on over 100 crystals, our DFT code's and VASP's mean charges of an element differed by 0.01 e in the median, and by about 0.3 e at most, in perchlorates, where our DFT code's match a calculation with all the electrons."}, "notes": ["Sites are numbered by element in the order of the structure's list, and are given only where an element's atoms differ by 0.05 e or more.", "A Bader charge is not an oxidation state: in a salt it's usually smaller, and in an alloy it also counts how the atoms share the space.", "Our own script averages the atoms' charges, and gives any maximum of the density on a bond between two like atoms of a non-metal or metalloid to those atoms.", "Electrons between the atoms, as in an electride, count as an atom's unless the density has a maximum there."], "structure": {"cell": {"a": 4.488, "b": 10.275, "c": 13.217}, "sites": [["Sr", "2a", 0, 0, 0], ["Sr", "4i", 0, 0, 0.3108], ["Al", "2d", 0.5, 0, 0.5], ["Al", "4h", 0, 0.2093, 0.5], ["Al", "8l", 0, 0.2757, 0.1397], ["Al", "8l", 0, 0.3676, 0.3385]], "relaxed_in": "r²SCAN", "starting_structure": "a calculated one from the Open Quantum Materials Database"}, "values": {"mean_charges_e": {"Sr": 1.25, "Al": -0.34}, "charges_of_unlike_sites_e": {"Al1": -0.15, "Al2": -0.23, "Al3": -0.36, "Al4": -0.43}, "mean_basin_volumes_Å3": {"Sr": 18.8, "Al": 22.6}}, "ground_state": {"method": "r²SCAN", "program": "our DFT code", "energy_above_hull_meV_per_atom": 66, "magnetic_order": "none"}, "run_times": {"this_property": ["Our DFT code, r²SCAN single point with Bader charges (14 atoms, 288 k-points): 12 s on 16 vCPUs (AMD EPYC)."]}}